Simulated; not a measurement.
{"formula": "Na5V3F14", "space_group": "Cccm", "property": "infrared spectrum", "method": {"name": "r²SCAN+U (U = 1 eV on V), from the harmonic vibrations at Γ and the Born charges, with those charges from Berry phases, and with the electronic permittivity in HSE06", "program": "dft", "known_error": "In our tests of r²SCAN on 200 measured infrared and Raman lines of 41 crystals, half of the frequencies were within 1.6% and nine in ten within 7%, soft ones worst, but no intensity was compared with a measurement; none of those tests was on a magnet."}, "notes": ["In our tests HSE06's electronic permittivity was 5% below the measured one in MnO, and 7 to 25% below PBEsol+U's in four oxides.", "By symmetry, the optical modes are 13Ag + 15B1g + 13B2g + 13B3g, seen in Raman spectra alone; 16B1u + 22B2u + 22B3u, seen in infrared spectra alone; and 15Au, seen in neither.", "Only a few kinds of bond are examined in naming a mode's motion, so it may also stretch others.", "The lines are at their harmonic, transverse frequencies, and a negative one is imaginary. Stability away from Γ wasn't calculated. Intensities are areas, averaged over directions and for a mole of the formula as it's written. A relative one has the largest as 100, and is null where symmetry forbids the line. Brackets give the direction of the field that is absorbed. Only the main shares of the kinetic energy are given.", "The remaining notes are on the crystal's structure and ground state.", "The crystal's structure is within 0.1 Å of space group P4/mnc.", "In our tests on five chlorides and bromides, the gap in r²SCAN with a U was up to 1.5 eV too narrow. We have tested no fluoride, whose gap may be several eV too narrow.", "r²SCAN+U can choose the wrong magnetic order, or give one to a crystal that really has none.", "With a U, an order of the d orbitals can distort a crystal far more than it really does."], "caution": "The crystal's structure or ground state is in some doubt; see the notes after the results.", "values": {"infrared_active_lines": 60, "strongest_line_cm-1": null, "as_calculated_for_the_unstable_structure": {"strongest_line_cm-1": 505, "its_intensity_km_per_mol": 1318, "total_intensity_km_per_mol": 5576, "highest_polar_longitudinal_frequency_cm-1": 650, "lines": [{"frequency_cm-1": -64, "symmetry": "B2g", "relative_intensity": null, "raman_active": true, "kinetic_energy": "F 85%, Na 15%"}, {"frequency_cm-1": -59, "symmetry": "B3g", "relative_intensity": null, "raman_active": true, "kinetic_energy": "F 81%, Na 19%"}, {"frequency_cm-1": -35, "symmetry": "B3g", "relative_intensity": null, "raman_active": true, "kinetic_energy": "F 96%"}, {"frequency_cm-1": -26, "symmetry": "B2g", "relative_intensity": null, "raman_active": true, "kinetic_energy": "F 99%"}, {"frequency_cm-1": -25, "symmetry": "B3u (∥ a)", "relative_intensity": 11, "raman_active": false, "kinetic_energy": "Na 73%, F 26%"}, {"frequency_cm-1": -18, "symmetry": "B2u (∥ b)", "relative_intensity": 13, "raman_active": false, "kinetic_energy": "Na 76%, F 23%"}, {"frequency_cm-1": -16, "symmetry": "B1u (∥ c)", "relative_intensity": 0, "raman_active": false, "kinetic_energy": "Na 95%"}, {"frequency_cm-1": 23, "symmetry": "B3u (∥ a)", "relative_intensity": 10, "raman_active": false, "kinetic_energy": "Na 76%, F 22%"}, {"frequency_cm-1": 27, "symmetry": "B1u (∥ c)", "relative_intensity": 2, "raman_active": false, "kinetic_energy": "Na 93%"}, {"frequency_cm-1": 32, "symmetry": "B2u (∥ b)", "relative_intensity": 2, "raman_active": false, "kinetic_energy": "Na 80%, F 19%"}, {"frequency_cm-1": 34, "symmetry": "B1g", "relative_intensity": null, "raman_active": true, "kinetic_energy": "Na 99%"}, {"frequency_cm-1": 37, "symmetry": "B3u (∥ a)", "relative_intensity": 0, "raman_active": false, "kinetic_energy": "Na 85%"}, {"frequency_cm-1": 46, "symmetry": "B2g", "relative_intensity": null, "raman_active": true, "kinetic_energy": "Na 60%, F 40%"}, {"frequency_cm-1": 48, "symmetry": "B2u (∥ b)", "relative_intensity": 5, "raman_active": false, "kinetic_energy": "Na 83%"}, {"frequency_cm-1": 49, "symmetry": "B3g", "relative_intensity": null, "raman_active": true, "kinetic_energy": "F 91%"}, {"frequency_cm-1": 50, "symmetry": "Au", "relative_intensity": null, "raman_active": false, "kinetic_energy": "Na 80%, F 15%"}, {"frequency_cm-1": 64, "symmetry": "B2g", "relative_intensity": null, "raman_active": true, "kinetic_energy": "F 71%, Na 29%"}, {"frequency_cm-1": 65, "symmetry": "B3g", "relative_intensity": null, "raman_active": true, "kinetic_energy": "Na 74%, F 26%"}, {"frequency_cm-1": 85, "symmetry": "B3u (∥ a)", "relative_intensity": 0, "raman_active": false, "kinetic_energy": "F 59%, V 40%"}, {"frequency_cm-1": 86, "symmetry": "B2u (∥ b)", "relative_intensity": 0, "raman_active": false, "kinetic_energy": "F 58%, V 40%"}, {"frequency_cm-1": 89, "symmetry": "B1u (∥ c)", "relative_intensity": 21, "raman_active": false, "kinetic_energy": "Na 79%, F 20%"}, {"frequency_cm-1": 90, "symmetry": "B2u (∥ b)", "relative_intensity": 0, "raman_active": false, "kinetic_energy": "F 57%, V 24%, Na 19%"}, {"frequency_cm-1": 93, "symmetry": "B3u (∥ a)", "relative_intensity": 0, "raman_active": false, "kinetic_energy": "F 55%, V 27%, Na 18%"}, {"frequency_cm-1": 95, "symmetry": "Au", "relative_intensity": null, "raman_active": false, "kinetic_energy": "F 50%, V 30%, Na 20%"}, {"frequency_cm-1": 103, "symmetry": "B3g", "relative_intensity": null, "raman_active": true, "kinetic_energy": "F 95%"}, {"frequency_cm-1": 104, "symmetry": "B2g", "relative_intensity": null, "raman_active": true, "kinetic_energy": "F 95%"}, {"frequency_cm-1": 106, "symmetry": "Au", "relative_intensity": null, "raman_active": false, "kinetic_energy": "F 45%, V 40%"}, {"frequency_cm-1": 110, "symmetry": "B1u (∥ c)", "relative_intensity": 0, "raman_active": false, "kinetic_energy": "F 75%, V 18%"}, {"frequency_cm-1": 113, "symmetry": "B2u (∥ b)", "relative_intensity": 0, "raman_active": false, "kinetic_energy": "F 47%, V 34%, Na 19%"}, {"frequency_cm-1": 115, "symmetry": "B3u (∥ a)", "relative_intensity": 0, "raman_active": false, "kinetic_energy": "F 45%, V 36%, Na 19%"}, {"frequency_cm-1": 117, "symmetry": "B1u (∥ c)", "relative_intensity": 0, "raman_active": false, "kinetic_energy": "F 71%, V 18%"}, {"frequency_cm-1": 128, "symmetry": "B1u (∥ c)", "relative_intensity": 0, "raman_active": false, "kinetic_energy": "F 67%, Na 29%"}, {"frequency_cm-1": 133, "symmetry": "Ag", "relative_intensity": null, "raman_active": true, "kinetic_energy": "Na 57%, F 43%"}, {"frequency_cm-1": 136, "symmetry": "Au", "relative_intensity": null, "raman_active": false, "kinetic_energy": "F 46%, Na 37%, V 17%"}, {"frequency_cm-1": 137, "symmetry": "B1g", "relative_intensity": null, "raman_active": true, "kinetic_energy": "Na 50%, F 50%"}, {"frequency_cm-1": 148, "symmetry": "B3u (∥ a)", "relative_intensity": 0, "raman_active": false, "kinetic_energy": "F 58%, Na 31%"}, {"frequency_cm-1": 149, "symmetry": "B2u (∥ b)", "relative_intensity": 0, "raman_active": false, "kinetic_energy": "F 55%, Na 34%"}, {"frequency_cm-1": 151, "symmetry": "B2g", "relative_intensity": null, "raman_active": true, "kinetic_energy": "F 64%, Na 36%"}, {"frequency_cm-1": 152, "symmetry": "B3g", "relative_intensity": null, "raman_active": true, "kinetic_energy": "F 62%, Na 38%"}, {"frequency_cm-1": 157, "symmetry": "B1g", "relative_intensity": null, "raman_active": true, "kinetic_energy": "Na 96%"}, {"frequency_cm-1": 170, "symmetry": "Au", "relative_intensity": null, "raman_active": false, "kinetic_energy": "F 46%, V 27%, Na 26%"}, {"frequency_cm-1": 170, "symmetry": "B1u (∥ c)", "relative_intensity": 0, "raman_active": false, "kinetic_energy": "F 62%, Na 23%, V 16%"}, {"frequency_cm-1": 173, "symmetry": "Au", "relative_intensity": null, "raman_active": false, "kinetic_energy": "F 94%"}, {"frequency_cm-1": 176, "symmetry": "B2u (∥ b)", "relative_intensity": 0, "raman_active": false, "kinetic_energy": "F 74%, V 24%"}, {"frequency_cm-1": 182, "symmetry": "B3u (∥ a)", "relative_intensity": 0, "raman_active": false, "kinetic_energy": "F 67%, V 19%"}, {"frequency_cm-1": 189, "symmetry": "B3g", "relative_intensity": null, "raman_active": true, "kinetic_energy": "F 93%"}, {"frequency_cm-1": 194, "symmetry": "B2u (∥ b)", "relative_intensity": 3, "raman_active": false, "kinetic_energy": "Na 48%, F 42%"}, {"frequency_cm-1": 194, "symmetry": "B3u (∥ a)", "relative_intensity": 3, "raman_active": false, "kinetic_energy": "F 54%, Na 30%, V 16%"}, {"frequency_cm-1": 198, "symmetry": "B3u (∥ a)", "relative_intensity": 0, "raman_active": false, "kinetic_energy": "Na 54%, F 25%, V 22%"}, {"frequency_cm-1": 199, "symmetry": "Au", "relative_intensity": null, "raman_active": false, "kinetic_energy": "F 83%, Na 17%"}, {"frequency_cm-1": 200, "symmetry": "B1u (∥ c)", "relative_intensity": 2, "raman_active": false, "kinetic_energy": "F 57%, V 36%"}, {"frequency_cm-1": 201, "symmetry": "B1g", "relative_intensity": null, "raman_active": true, "kinetic_energy": "F 69%, Na 31%"}, {"frequency_cm-1": 202, "symmetry": "B2g", "relative_intensity": null, "raman_active": true, "kinetic_energy": "F 95%"}, {"frequency_cm-1": 210, "symmetry": "Ag", "relative_intensity": null, "raman_active": true, "kinetic_energy": "F 100%"}, {"frequency_cm-1": 213, "symmetry": "B2u (∥ b)", "relative_intensity": 2, "raman_active": false, "kinetic_energy": "Na 44%, F 41%"}, {"frequency_cm-1": 218, "symmetry": "B1g", "relative_intensity": null, "raman_active": true, "kinetic_energy": "F 64%, Na 36%"}, {"frequency_cm-1": 218, "symmetry": "Au", "relative_intensity": null, "raman_active": false, "kinetic_energy": "F 87%"}, {"frequency_cm-1": 221, "symmetry": "B2g", "relative_intensity": null, "raman_active": true, "kinetic_energy": "Na 69%, F 31%"}, {"frequency_cm-1": 226, "symmetry": "B3g", "relative_intensity": null, "raman_active": true, "kinetic_energy": "Na 89%"}, {"frequency_cm-1": 227, "symmetry": "B1g", "relative_intensity": null, "raman_active": true, "kinetic_energy": "F 79%, Na 21%"}, {"frequency_cm-1": 228, "symmetry": "B3u (∥ a)", "relative_intensity": 4, "raman_active": false, "kinetic_energy": "F 82%"}, {"frequency_cm-1": 230, "symmetry": "B1u (∥ c)", "relative_intensity": 9, "raman_active": false, "kinetic_energy": "F 49%, Na 46%"}, {"frequency_cm-1": 231, "symmetry": "B2u (∥ b)", "relative_intensity": 1, "raman_active": false, "kinetic_energy": "F 58%, V 27%, Na 15%"}, {"frequency_cm-1": 231, "symmetry": "B1u (∥ c)", "relative_intensity": 5, "raman_active": false, "kinetic_energy": "F 50%, Na 41%"}, {"frequency_cm-1": 236, "symmetry": "Ag", "relative_intensity": null, "raman_active": true, "kinetic_energy": "F 89%"}, {"frequency_cm-1": 239, "symmetry": "B2g", "relative_intensity": null, "raman_active": true, "kinetic_energy": "Na 54%, F 46%"}, {"frequency_cm-1": 240, "symmetry": "B1u (∥ c)", "relative_intensity": 0, "raman_active": false, "kinetic_energy": "F 81%"}, {"frequency_cm-1": 242, "symmetry": "B2u (∥ b)", "relative_intensity": 0, "raman_active": false, "kinetic_energy": "F 78%"}, {"frequency_cm-1": 245, "symmetry": "Ag", "relative_intensity": null, "raman_active": true, "kinetic_energy": "Na 76%, F 24%"}, {"frequency_cm-1": 246, "symmetry": "B3g", "relative_intensity": null, "raman_active": true, "kinetic_energy": "F 61%, Na 39%"}, {"frequency_cm-1": 250, "symmetry": "B1g", "relative_intensity": null, "raman_active": true, "kinetic_energy": "F 98%"}, {"frequency_cm-1": 250, "symmetry": "Au", "relative_intensity": null, "raman_active": false, "kinetic_energy": "F 59%, Na 41%"}, {"frequency_cm-1": 254, "symmetry": "B3u (∥ a)", "relative_intensity": 0, "raman_active": false, "kinetic_energy": "F 57%, Na 25%, V 18%"}, {"frequency_cm-1": 261, "symmetry": "B1g", "relative_intensity": null, "raman_active": true, "kinetic_energy": "F 71%, Na 29%"}, {"frequency_cm-1": 266, "symmetry": "Au", "relative_intensity": null, "raman_active": false, "kinetic_energy": "F 71%, Na 18%"}, {"frequency_cm-1": 268, "symmetry": "B2g", "relative_intensity": null, "raman_active": true, "kinetic_energy": "F 84%, Na 16%"}, {"frequency_cm-1": 268, "symmetry": "B2u (∥ b)", "relative_intensity": 0, "raman_active": false, "kinetic_energy": "F 71%, V 25%"}, {"frequency_cm-1": 271, "symmetry": "B3g", "relative_intensity": null, "raman_active": true, "kinetic_energy": "F 99%"}, {"frequency_cm-1": 277, "symmetry": "B3u (∥ a)", "relative_intensity": 2, "raman_active": false, "kinetic_energy": "F 75%, V 18%"}, {"frequency_cm-1": 277, "symmetry": "Ag", "relative_intensity": null, "raman_active": true, "kinetic_energy": "F 66%, Na 34%"}, {"frequency_cm-1": 281, "symmetry": "Ag", "relative_intensity": null, "raman_active": true, "kinetic_energy": "F 82%, Na 18%"}, {"frequency_cm-1": 282, "symmetry": "B3g", "relative_intensity": null, "raman_active": true, "kinetic_energy": "F 86%"}, {"frequency_cm-1": 286, "symmetry": "B3u (∥ a)", "relative_intensity": 1, "raman_active": false, "kinetic_energy": "F 77%"}, {"frequency_cm-1": 288, "symmetry": "B2g", "relative_intensity": null, "raman_active": true, "kinetic_energy": "F 91%"}, {"frequency_cm-1": 292, "symmetry": "Ag", "relative_intensity": null, "raman_active": true, "kinetic_energy": "F 100%"}, {"frequency_cm-1": 292, "symmetry": "B2u (∥ b)", "relative_intensity": 4, "raman_active": false, "kinetic_energy": "F 76%"}, {"frequency_cm-1": 292, "symmetry": "B1u (∥ c)", "relative_intensity": 0, "raman_active": false, "kinetic_energy": "F 74%"}, {"frequency_cm-1": 296, "symmetry": "B1u (∥ c)", "relative_intensity": 0, "raman_active": false, "kinetic_energy": "F 66%, Na 19%"}, {"frequency_cm-1": 298, "symmetry": "Au", "relative_intensity": null, "raman_active": false, "kinetic_energy": "F 75%"}, {"frequency_cm-1": 299, "symmetry": "B2u (∥ b)", "relative_intensity": 9, "raman_active": false, "kinetic_energy": "F 59%, V 25%, Na 16%"}, {"frequency_cm-1": 300, "symmetry": "B1g", "relative_intensity": null, "raman_active": true, "kinetic_energy": "F 72%, Na 28%"}, {"frequency_cm-1": 300, "symmetry": "B3u (∥ a)", "relative_intensity": 10, "raman_active": false, "kinetic_energy": "F 55%, V 31%"}, {"frequency_cm-1": 313, "symmetry": "Au", "relative_intensity": null, "raman_active": false, "kinetic_energy": "F 61%, Na 25%"}, {"frequency_cm-1": 316, "symmetry": "B3u (∥ a)", "relative_intensity": 6, "raman_active": false, "kinetic_energy": "F 57%, V 31%"}, {"frequency_cm-1": 321, "symmetry": "B2u (∥ b)", "relative_intensity": 5, "raman_active": false, "kinetic_energy": "F 54%, V 32%"}, {"frequency_cm-1": 324, "symmetry": "B1g", "relative_intensity": null, "raman_active": true, "kinetic_energy": "F 98%"}, {"frequency_cm-1": 326, "symmetry": "Ag", "relative_intensity": null, "raman_active": true, "kinetic_energy": "F 99%"}, {"frequency_cm-1": 436, "symmetry": "B3g", "relative_intensity": null, "raman_active": true, "kinetic_energy": "F 99%", "motion": "stretches V–F"}, {"frequency_cm-1": 437, "symmetry": "B2g", "relative_intensity": null, "raman_active": true, "kinetic_energy": "F 100%", "motion": "stretches V–F"}, {"frequency_cm-1": 449, "symmetry": "Ag", "relative_intensity": null, "raman_active": true, "kinetic_energy": "F 100%", "motion": "stretches V–F"}, {"frequency_cm-1": 453, "symmetry": "B2u (∥ b)", "relative_intensity": 11, "raman_active": false, "kinetic_energy": "V 62%, F 38%", "motion": "stretches V–F"}, {"frequency_cm-1": 453, "symmetry": "B3g", "relative_intensity": null, "raman_active": true, "kinetic_energy": "F 100%", "motion": "stretches V–F"}, {"frequency_cm-1": 454, "symmetry": "B2g", "relative_intensity": null, "raman_active": true, "kinetic_energy": "F 99%", "motion": "stretches V–F"}, {"frequency_cm-1": 457, "symmetry": "B3u (∥ a)", "relative_intensity": 0, "raman_active": false, "kinetic_energy": "V 63%, F 36%", "motion": "stretches V–F"}, {"frequency_cm-1": 466, "symmetry": "B3u (∥ a)", "relative_intensity": 13, "raman_active": false, "kinetic_energy": "V 64%, F 36%", "motion": "stretches V–F"}, {"frequency_cm-1": 470, "symmetry": "B2u (∥ b)", "relative_intensity": 3, "raman_active": false, "kinetic_energy": "V 66%, F 33%", "motion": "stretches V–F"}, {"frequency_cm-1": 477, "symmetry": "B1g", "relative_intensity": null, "raman_active": true, "kinetic_energy": "F 98%", "motion": "stretches V–F"}, {"frequency_cm-1": 484, "symmetry": "B1g", "relative_intensity": null, "raman_active": true, "kinetic_energy": "F 100%", "motion": "stretches V–F"}, {"frequency_cm-1": 490, "symmetry": "Ag", "relative_intensity": null, "raman_active": true, "kinetic_energy": "F 100%", "motion": "stretches V–F"}, {"frequency_cm-1": 496, "symmetry": "B1u (∥ c)", "relative_intensity": 7, "raman_active": false, "kinetic_energy": "F 58%, V 41%", "motion": "stretches V–F"}, {"frequency_cm-1": 505, "symmetry": "B1u (∥ c)", "relative_intensity": 100, "raman_active": false, "kinetic_energy": "F 53%, V 46%", "motion": "stretches V–F"}, {"frequency_cm-1": 507, "symmetry": "Au", "relative_intensity": null, "raman_active": false, "kinetic_energy": "F 55%, V 45%", "motion": "stretches V–F"}, {"frequency_cm-1": 526, "symmetry": "B3u (∥ a)", "relative_intensity": 4, "raman_active": false, "kinetic_energy": "F 56%, V 44%", "motion": "stretches V–F"}, {"frequency_cm-1": 527, "symmetry": "Au", "relative_intensity": null, "raman_active": false, "kinetic_energy": "F 55%, V 44%", "motion": "stretches V–F"}, {"frequency_cm-1": 533, "symmetry": "B2u (∥ b)", "relative_intensity": 17, "raman_active": false, "kinetic_energy": "F 53%, V 46%", "motion": "stretches V–F"}, {"frequency_cm-1": 534, "symmetry": "Ag", "relative_intensity": null, "raman_active": true, "kinetic_energy": "F 100%", "motion": "stretches V–F"}, {"frequency_cm-1": 537, "symmetry": "B1g", "relative_intensity": null, "raman_active": true, "kinetic_energy": "F 97%", "motion": "stretches V–F"}, {"frequency_cm-1": 541, "symmetry": "B2u (∥ b)", "relative_intensity": 2, "raman_active": false, "kinetic_energy": "F 68%, V 32%", "motion": "stretches V–F"}, {"frequency_cm-1": 549, "symmetry": "B3u (∥ a)", "relative_intensity": 1, "raman_active": false, "kinetic_energy": "F 65%, V 35%", "motion": "stretches V–F"}, {"frequency_cm-1": 554, "symmetry": "B3u (∥ a)", "relative_intensity": 66, "raman_active": false, "kinetic_energy": "F 69%, V 31%", "motion": "stretches V–F"}, {"frequency_cm-1": 554, "symmetry": "B1u (∥ c)", "relative_intensity": 0, "raman_active": false, "kinetic_energy": "F 59%, V 39%", "motion": "stretches V–F"}, {"frequency_cm-1": 555, "symmetry": "B2u (∥ b)", "relative_intensity": 48, "raman_active": false, "kinetic_energy": "F 71%, V 29%", "motion": "stretches V–F"}, {"frequency_cm-1": 560, "symmetry": "B3u (∥ a)", "relative_intensity": 6, "raman_active": false, "kinetic_energy": "F 62%, V 38%", "motion": "stretches V–F"}, {"frequency_cm-1": 562, "symmetry": "B2u (∥ b)", "relative_intensity": 8, "raman_active": false, "kinetic_energy": "F 61%, V 38%", "motion": "stretches V–F"}, {"frequency_cm-1": 572, "symmetry": "B1g", "relative_intensity": null, "raman_active": true, "kinetic_energy": "F 100%", "motion": "stretches V–F"}, {"frequency_cm-1": 576, "symmetry": "Ag", "relative_intensity": null, "raman_active": true, "kinetic_energy": "F 99%", "motion": "stretches V–F"}, {"frequency_cm-1": 600, "symmetry": "Ag", "relative_intensity": null, "raman_active": true, "kinetic_energy": "F 100%", "motion": "stretches V–F"}, {"frequency_cm-1": 601, "symmetry": "B1g", "relative_intensity": null, "raman_active": true, "kinetic_energy": "F 100%", "motion": "stretches V–F"}, {"frequency_cm-1": 623, "symmetry": "Au", "relative_intensity": null, "raman_active": false, "kinetic_energy": "F 57%, V 42%", "motion": "stretches V–F"}]}}, "structure": {"cell": {"a": 10.284, "b": 10.331, "c": 10.342}, "sites": [["Na", "4e", 0.25, 0.25, 0], ["Na", "8g", 0.2199, 0, 0.25], ["Na", "8h", 0, 0.2786, 0.25], ["V", "4c", 0, 0, 0], ["V", "4d", 0, 0.5, 0], ["V", "4f", 0.25, 0.75, 0], ["F", "8k", 0.25, 0.25, 0.3156], ["F", "8l", 0.0789, 0.6767, 0], ["F", "8l", 0.1778, 0.9256, 0], ["F", "16m", 0.0711, 0.1141, 0.1282], ["F", "16m", 0.1125, 0.4274, 0.1283]], "relaxed_in": "r²SCAN+U (U = 1 eV on V)", "starting_structure": "a calculated one from the Materials Cloud three-dimensional crystals database, as copied in the data set Massive Atomic Diversity"}, "ground_state": {"method": "r²SCAN+U", "program": "dft", "energy_above_hull_meV_per_atom": 10, "magnetic_order": "antiferromagnetic", "kind_of_order_is_decided_in_this_method": false}, "notes_on_the_results": {"notes": ["No line or strength counts as a value, since the structure is unstable.", "The Born charges, as means over directions and each element's atoms, are 1.13 for Na, 3.13 for V and −1.07 for F. A line's dipole needn't follow from the mean Born charges, since their principal values run from −2.10 to −0.55 for F.", "An imaginary frequency means that in r²SCAN+U the crystal would distort along that vibration. Moving the atoms along the vibration at 64i cm⁻¹ would lower the space group to C2/c.", "The remaining notes are on the crystal's structure and ground state.", "The crystal's relaxation began in space group P4/mnc with 44 atoms in the primitive cell, and didn't keep that symmetry.", "The magnetic order is undecided, since the lowest states are too close to rank with confidence."]}, "run_times": {"this_property": ["r²SCAN+U finite-difference Γ-point phonons with their ground state (44 atoms, 32 k-points, spin-polarised): 54 min on 16 vCPUs (AMD EPYC).", "r²SCAN+U single point with Berry-phase polarisation, 39 runs (44 atoms, 48 k-points, spin-polarised): 26 s to 4.4 min each on 16 vCPUs, summing to 65 min.", "HSE06 single point (44 atoms, 8 k-points, spin-polarised): 19 min on 16 vCPUs (Intel Xeon).", "HSE06 DFPT permittivity and Born charges with their ground state (44 atoms, 8 k-points, further k-points of its own for the field's response, spin-polarised): 13 min on 32 vCPUs (AMD EPYC).", "Together these used 44 vCPU-hours."]}}